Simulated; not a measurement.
{"formula": "Au2ZnIn", "space_group": "P2_1/m", "property": "relaxed structure and formation energy", "method": {"name": "r²SCAN", "program": "dft", "known_error": "On alloys and other crystals with few anions or none in our tests, it missed measured formation enthalpies by 0.05 eV per atom and volumes by 1.5% on average. Its competing phases and elements may have used any of our builds. Put on one zero, their energies agreed within 0.13 meV per atom in nine of ten, but about one magnetic run in fifty ended in another state."}, "notes": ["A learned potential took the relaxation's first steps, and DFT finished it. No distortion of lower symmetry was looked for, except any that an order of spins or orbitals brings, so the crystal may be unstable against one.", "The values with spin–orbit coupling rest on a further run, with no atom moved. All the others leave it out.", "The hull is built from a list of measured and predicted phases of these elements, in the same method. Most of those were relaxed by a learned potential and then loosely by DFT, which in a few left the potential's cell as it was.", "In our tests the cohesive energies of 22 transition metals missed by 0.4 eV per atom on average, and a compound carries its elements' errors in proportion.", "The states at the Fermi level are averaged over about 0.1 eV.", "A label such as Au1 counts that element's sites, in the structure's order.", "The formation energy is relative to fcc Au, hcp Zn and tetragonal In.", "Our list of phases has no other structure of this formula, so none was compared."], "structure": {"cell": {"a": 5.542, "b": 3.871, "c": 7.419, "beta": 108.86}, "sites": [["Au", "2e", 0.0659, 0.25, 0.3753], ["Au", "2e", 0.6787, 0.25, 0.801], ["Zn", "2e", 0.6068, 0.25, 0.4126], ["In", "2e", 0.2317, 0.25, 0.8992]], "relaxed_in": "r²SCAN", "before_relaxation": {"source": "a calculated one from the Alexandria database", "space_group": "P2_1/m", "cell": {"a": 5.485, "b": 4.083, "c": 7.55, "beta": 111.24}, "sites": [["Au", "2e", 0.083, 0.25, 0.383], ["Au", "2e", 0.6733, 0.25, 0.7998], ["Zn", "2e", 0.6103, 0.25, 0.4088], ["In", "2e", 0.2285, 0.25, 0.9025]]}}, "values": {"formation_energy_eV_per_atom": -0.195, "energy_above_hull_meV_per_atom": 61, "cohesive_energy_eV_per_atom": 2.87, "band_gap_eV": 0.0, "states_at_fermi_level_per_eV_per_atom": 0.33, "unenhanced_sommerfeld_coefficient_mJ_per_K2_per_mol_of_atoms": 0.78, "density_g_per_cm3": 12.66, "volume_Å3_per_atom": 18.83, "magnetic_order": "none", "formation_energy_with_spin_orbit_eV_per_atom": -0.2, "band_gap_with_spin_orbit_eV": 0.0, "states_at_fermi_level_with_spin_orbit_per_eV_per_atom": 0.34, "dimensions_of_bonding": 3, "is_polar": false, "nearest_neighbours_Å": {"Au–Zn": 2.65, "Au–In": 2.8}, "neighbours": {"Au1": "4 Zn (1 at 2.65, 2 at 2.77 and 1 at 2.92 Å), 2 In at 2.91 Å and 4 Au (2 at 2.93 and 2 at 2.94 Å)", "Au2": "3 Zn (2 at 2.67 and 1 at 2.78 Å), 4 In (1 at 2.80, 2 at 2.87 and 1 at 2.91 Å) and 2 Au at 2.94 Å", "Zn": "7 Au at 2.65 to 2.92 Å, 2 Zn at 2.80 Å and 2 In at 3.35 Å", "In": "6 Au (1 at 2.80, 2 at 2.87 and 3 at 2.91 Å), 2 Zn at 3.35 Å and 2 In at 3.46 Å"}, "lowest_mixture_of_other_formulas": [{"formula": "AuIn", "space_group": "Cmcm", "share_of_atoms": 0.5, "formation_energy_eV_per_atom": -0.28, "structure_is_from": "our own calculations"}, {"formula": "AuZn", "space_group": "P2_13", "share_of_atoms": 0.5, "formation_energy_eV_per_atom": -0.232, "structure_is_by_analogy": true}], "energy_above_that_mixture_meV_per_atom": 61}, "notes_on_the_results": {"notes": ["The AuZn in the mixture lies 10 meV per atom below a measured form, which is in space group Pm-3m (COD 1510322).", "No lower state came from starting with parallel spins."]}, "run_times": {"relaxation_and_ground_state": ["The learned potential PET-MAD, first guess at the structure, which DFT may not use (8 atoms): 16 s on 4 vCPUs (AMD EPYC).", "r²SCAN single point, 4 runs (8 atoms): from 16 s (60 k-points, spin-polarised) to 45 s (240 k-points, spin-polarised, light settings) on 4 vCPUs (Intel Xeon), summing to 2.3 min.", "r²SCAN single point (8 atoms, 616 k-points): 12 s on 16 vCPUs (Intel Xeon).", "r²SCAN relaxation, 2 runs (8 atoms): 20 s (240 k-points, 13 steps) and 32 s (616 k-points, 8 steps) on 16 vCPUs.", "r²SCAN single point with band energies (8 atoms, 300 k-points, bands at 420 k-points): 12 s on 16 vCPUs (Intel Xeon).", "r²SCAN single point with density of states (8 atoms, 150 k-points, 1,200-point k-mesh for the density of states): 7 s on 16 vCPUs (AMD EPYC).", "r²SCAN+SOC single point with density of states (8 atoms, 150 k-points, 1,200-point k-mesh for the density of states): 60 s on 16 vCPUs (Intel Xeon).", "Together these used 48 vCPU-minutes."]}}